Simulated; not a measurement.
{"formula": "RbCaNpCl6", "space_group": "P-31c", "property": "band gap", "method": {"name": "HSE06, without phonons or spin–orbit coupling", "program": "dft", "known_error": "We have no test on such magnets, and in our tests on four magnetic dioxides of actinides HSE06 missed the measured gap by 0.3 eV on average."}, "notes": ["The least direct gap is taken within one spin.", "HSE06's band edges were sought on its k-mesh, at points where the ground state's bands lie at or near their edges, and where its own levels pointed to a narrower gap. So a place that symmetry doesn't fix is usually taken from those bands, and is only rough.", "Spin–orbit coupling, which is left out, splits a partly filled f shell, and may change this gap markedly.", "Coordinates of k are in the reciprocal axes of the conventional cell.", "The remaining notes are on the crystal's structure and ground state.", "A partly filled 5f shell has several states in r²SCAN, and a calculation can end in one that is up to 0.1 eV per atom above the lowest, with another gap and another ranking of the magnetic orders.", "The ground state's moments on neptunium are the spins alone, without the orbital moments that spin–orbit coupling brings. The real moments on neptunium, and their order, may be quite different, or they may vanish.", "r²SCAN puts the filled 5f levels of neptunium too high and the empty ones too low, so the real gap may be much wider than r²SCAN's, as it was by 1.5 to 2 eV in our tests of three dioxides.", "r²SCAN+rVV10 can choose the wrong magnetic order, or give one to a crystal that really has none."], "caution": "The crystal's structure or ground state is in some doubt; see the notes after the results.", "values": {"band_gap_eV": 3.82, "gap_type": "indirect", "valence_top_at": "Γ", "conduction_bottom_at": "L", "least_direct_gap_eV": 3.86, "least_direct_gap_at": "near k = (0.18, 0.18, 0.36)", "band_gap_with_spin_orbit_eV": null}, "structure": {"cell": {"a": 7.215, "c": 13.296}, "sites": [["Rb", "2b", 0, 0, 0], ["Ca", "2c", "1/3", "2/3", 0.25], ["Np", "2d", "2/3", "1/3", 0.25], ["Cl", "12i", -0.0022, 0.3744, 0.6347]], "relaxed_in": "r²SCAN+rVV10", "starting_structure": "a calculated one from the Alexandria database"}, "ground_state": {"method": "r²SCAN+rVV10", "program": "dft", "energy_above_hull_meV_per_atom": 65, "band_gap_eV": 1.9, "band_gap_with_spin_orbit_eV": 1.75, "magnetic_order": "ferromagnetic", "kind_of_order_is_decided_in_this_method": false}, "notes_on_the_results": {"notes": ["Both edges belong to the majority spin.", "HSE06 with spin–orbit coupling isn't set up here for magnets. The change that the coupling makes in r²SCAN+rVV10 would leave a gap of 3.66 eV, but what it does to this partly filled shell there needn't hold in HSE06.", "The remaining notes are on the crystal's structure and ground state.", "The magnetic order is undecided, since the lowest states are too close to rank with confidence. The spins lie 7.2 Å or more apart and hardly couple, so they would be paramagnetic at all but the lowest temperatures.", "A distortion to a lower symmetry strains the crystal by up to 0.9% and shifts atoms by up to 0.04 Å, which is averaged out in the structure that is given."]}, "run_times": {"this_property": ["HSE06 single point with band energies, 2 runs (18 atoms, 18 k-points, bands at 5 k-points, spin-polarised): 3.2 to 5.0 min each on 32 vCPUs (Intel Xeon).", "PBEsol+U single point, 2 runs (18 atoms, 4 k-points, spin-polarised): 19 s to 2.5 min each on 4 vCPUs (Intel Xeon).", "PBEsol+U search for the lowest filling of the orbitals (18 atoms, 4 k-points, spin-polarised, light settings): 4.2 min on 4 vCPUs (Intel Xeon).", "Together these used 4.9 vCPU-hours."]}}